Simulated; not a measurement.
{"formula": "C3H4CuN3S", "space_group": "P2_1/c", "property": "lattice thermal conductivity", "of": {"temperature_K": 300}, "method": {"name": "the phonons' Boltzmann equation with three-phonon, four-phonon and isotope scattering, and wave-like tunnelling between branches, on forces from r²SCAN+rVV10", "program": "The DFT code, phono3py 4.13 and FourPhonon 1.3, with our own scripts for the force constants", "known_error": "In our tests near 300 K, some in PBEsol, crystals that were too anharmonic for this method or had imaginary modes came out at 0.3 to 4 times the measured value."}, "notes": ["Wavevectors q are in the reciprocal axes of the conventional cell.", "The remaining notes are on the crystal's structure and ground state.", "r²SCAN+rVV10 puts Cu's and Ag's filled d levels too high, so such a compound's gap is typically 0.6 to 1.1 eV too narrow, and can close."], "caution": "Some of these results are doubtful; see the notes after them.", "structure": {"cell": {"a": 8.563, "b": 5.004, "c": 12.03, "beta": 114.37}, "sites": [["Cu", "4e", 0.0071, -0.0006, 0.342], ["C", "4e", 0.1982, 0.0067, 0.1518], ["C", "4e", 0.2586, 0.1059, 0.9976], ["C", "4e", 0.4225, 0.7205, 0.1227], ["N", "4e", 0.1089, 0.2234, 0.0971], ["N", "4e", 0.1465, 0.218, 0.4983], ["N", "4e", 0.2966, 0.5678, 0.5912], ["H", "4e", 0.311, 0.0941, 0.9302], ["H", "4e", 0.3858, 0.5639, 0.1697], ["H", "4e", 0.424, 0.6402, 0.039], ["H", "4e", 0.4506, 0.2037, 0.8182], ["S", "4e", 0.1903, 0.6735, 0.772]], "relaxed_in": "r²SCAN+rVV10", "starting_structure": "a measured one from the Crystallography Open Database"}, "values": {"conductivity_W_per_m_K": null}, "ground_state": {"method": "r²SCAN+rVV10", "program": "dft", "energy_above_hull_meV_per_atom": 212, "magnetic_order": "none"}, "notes_on_the_results": {"notes": ["The conductivity isn't settled, since the calculation gives its phonons a mean width of 22.8% of their frequencies, counting none as over 100%, which is too wide for the method, whose limit is 8%. That width may be the method's error, since the crystal has stiff bonds, with phonons up to 3258 cm⁻¹, and where such bonds swing, as in a molecular ion, this method can overstate four-phonon scattering. Without four-phonon scattering, whose calculated rates are unsure once they are so high, the mean width would be 2.6%. The fitted force constants give no imaginary phonon.", "Much of the heat would pass by tunnelling between modes, which this method overestimates in a crystal of weakly bound layers, chains or molecules. The solution itself came to 1.37 W/(m K), as a mean over directions. That and the figures below may be far off, and count as no values. In our tests, crystals that were too anharmonic mostly came out at 0.4 to 0.9 times their measured conductivities, but CuI at 4 times. The force constants were fitted to the forces in 70 randomly displaced supercells, with Born charges found by perturbation theory with r²SCAN.", "By direction, the solution came to 1.39 W/(m K) along a, 1.27 along b and 1.77 along c, and its principal values are 0.95, 1.27 and 1.87. The lowest lies 20° from the normal to b and c. The lowest isn't settled, since much of it is tunnelling between modes, which this method overestimates across weakly bound layers or chains.", "The heat capacity is 1.91 MJ/(m³ K). In displacements as large as classical thermal motion's, the cubic forces are 12% of the harmonic ones. The strongest bonds set that figure, which says little of a loosely held atom. Over all the modes, most of which carry little heat, the phonons' widths are on average 22.8% of their frequencies, and would be 2.6% without four-phonon scattering. Four-phonon collisions make 39% of the scattering of those that carry the heat.", "Half of the heat is carried by phonons below 36 cm⁻¹, and nine tenths below 82, in a spectrum that reaches 3258 and whose widest gap runs from 1546 to 3032. Half is carried by free paths of over 7.3 nm, in modes that hold 0.62% of the heat capacity. Half is carried by phonons that are faster than 1.9 km/s, and half by those that live longer than 4.0 ps. These medians follow whichever modes still carry the heat, so more scattering can raise them.", "By frequency, in steps of 20 cm⁻¹ from zero, the shares of the heat are 16, 41, 21, 11, 4 and 2%, with 5% above 120. By branch, counted from the lowest at each wavevector, the first 6 carry 32, 15, 26, 5, 4 and 3%, and the other 138 together 15%.", "These are the 8 modes with the largest shares of the heat on this mesh of 105 wavevectors, each with its number of equivalent wavevectors, its frequency, speed and lifetime, and their joint share: branch 3 at q = (0, 1/7, 0), ×2, 36 cm⁻¹, 3.4 km/s, 10 ps, 7.6%; branch 3 at q = (1/5, 0, 0), ×2, 28 cm⁻¹, 3.2 km/s, 14 ps, 7.5%; branch 1 at q = (1/5, 0, 0), ×2, 20 cm⁻¹, 2.4 km/s, 24 ps, 7.0%; branch 1 at q = (1/5, 1/7, 0), ×4, 19 cm⁻¹, 1.9 km/s, 12 ps, 4.5%; branch 1 at q = (1/5, 0, −1/3), ×2, 20 cm⁻¹, 1.9 km/s, 18 ps, 4.3%; branch 3 at q = (0, 0, 1/3), ×2, 43 cm⁻¹, 4.0 km/s, 2.8 ps, 2.9%; branch 2 at q = (1/5, 0, −1/3), ×2, 21 cm⁻¹, 1.9 km/s, 12 ps, 2.8%; branch 2 at q = (1/5, 1/7, 0), ×4, 31 cm⁻¹, 2.8 km/s, 2.5 ps, 2.1%. The modes nearest Γ also stand for the longer waves that the mesh misses, so their shares, and those of the lowest frequencies, depend on the mesh. The four-phonon rates are sampled at random, so the lifetime and share of a mode that is scattered mostly that way can be far off.", "It would be 53% higher without four-phonon scattering, the same with one isotope of each element, and the same by relaxation times, which treat every collision as resisting the flow. Tunnelling between modes gives 63% of it, or 0.86 W/(m K), which is left out of the shares of the heat above. Our own correction for the longest sound waves, which phono3py's mesh samples poorly, gives 8% of the conductivity. In grains of 100 nm, whose walls scatter every phonon, it is 1.29 W/(m K), or 94% as much. That includes 0.86 W/(m K) of tunnelling, which was calculated again with the walls' scattering added to the modes' widths. Of the heat in those grains, tunnelling aside, half is carried below 38 cm⁻¹ and nine tenths below 91, and the lowest three branches carry 69%. Tunnelling isn't calculated again for the mean values without four-phonon scattering and with one isotope of each element, but is held at 0.86 W/(m K).", "By the fitted force constants, the lowest optical mode at Γ is 54 cm⁻¹, with 54% of its kinetic energy on Cu, 26% on S and 12% on C; and the lowest mode of the waves that double the cell, at q = (0, 0, 1/2), is 31 cm⁻¹, with 45% of its kinetic energy on Cu, 18% on N, 18% on S and 16% on C. Under 40 cm⁻¹ the fit can be off by tens of cm⁻¹, and can hide a weak instability. A mode can be low because its atoms are heavy, so these shares needn't show which atom is held most loosely.", "At 300 K its phonons are strongly damped. Heat then also shifts their frequencies, which is left out, and can change the value by a third or more. The widths and the four-phonon share may be too high, and the conductivity too low, since the crystal has stiff bonds, with phonons up to 3258 cm⁻¹, and where such bonds swing, as in a molecular ion, this method can overstate four-phonon scattering. Hydrogen's zero-point motion is large, and its effect on the force constants is left out. In our test, r²SCAN gave LiH 1.5 times its measured conductivity, and NaH 3 times a pressed pellet's.", "A separate calculation of its harmonic spectrum, by frozen waves, found no imaginary mode at its own wavevectors.", "The remaining notes are on the crystal's structure and ground state.", "Its volume ends 6% smaller than in the measured structure from which it began. The calculation leaves out thermal and zero-point expansion."]}, "run_times": {"this_property": ["Drawing of randomly displaced supercells: 10 s on 4 vCPUs (AMD EPYC).", "r²SCAN+rVV10 single point, 74 runs: from 9 s (144 atoms, 2 k-points) to 68 s (240 atoms, 6 k-points) on 16 vCPUs (Intel Xeon), summing to 31 min.", "r²SCAN DFPT permittivity and Born charges with their ground state (48 atoms, 36 k-points, further k-points of its own for the field's response): 44 s on 16 vCPUs (Intel Xeon).", "phono3py and FourPhonon, phonon Boltzmann transport with three-phonon scattering and randomly sampled four-phonon processes, after a fit of force constants to given forces (48 atoms, 105 three-phonon q-points): 24 min on 16 vCPUs (AMD EPYC).", "Together these used 15 vCPU-hours."]}}